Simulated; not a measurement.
{"formula": "Pb3Mn5V2O16", "space_group": "P-3m1", "property": "Bader charges", "method": {"name": "r²SCAN+U (U = 1.7 eV on Mn and 1 eV on V), with Bader's analysis of the density", "program": "our DFT code", "known_error": "In our tests on over 100 crystals, our DFT code's and VASP's mean charges of an element differed by 0.01 e in the median, and by about 0.3 e at most, in perchlorates, where our DFT code's match a calculation with all the electrons."}, "notes": ["Sites are numbered by element in the order of the structure's list, and are given only where an element's atoms differ by 0.05 e or more.", "A Bader charge is not an oxidation state: in a salt it's usually smaller, and in an alloy it also counts how the atoms share the space.", "Our own script averages the atoms' charges, and gives any maximum of the density on a bond between two like atoms of a non-metal or metalloid to those atoms.", "The values leave out spin–orbit coupling.", "The remaining notes are on the crystal's structure and ground state.", "In our tests on oxides of divalent Mn or Ni, the gap in r²SCAN with a U was mostly too narrow, by up to 1.8 eV.", "r²SCAN+U can choose the wrong magnetic order, or give one to a crystal that really has none."], "caution": "The crystal's structure or ground state is in some doubt; see the notes after the results.", "structure": {"cell": {"a": 5.732, "c": 11.391}, "sites": [["Pb", "1a", 0, 0, 0], ["Pb", "2d", "1/3", "2/3", 0.2354], ["Mn", "2c", 0, 0, 0.3091], ["Mn", "3f", 0.5, 0, 0.5], ["V", "2d", "1/3", "2/3", 0.8628], ["O", "2d", "1/3", "2/3", 0.0088], ["O", "2d", "1/3", "2/3", 0.5844], ["O", "6i", 0.1664, 0.8336, 0.8168], ["O", "6i", 0.1773, 0.8227, 0.4071]], "relaxed_in": "r²SCAN+U (U = 1.7 eV on Mn and 1 eV on V)", "starting_structure": "a measured one from the Crystallography Open Database"}, "values": {"mean_charges_e": {"Pb": 1.49, "Mn": 1.85, "V": 2.25, "O": -1.14}, "charges_of_unlike_sites_e": {"Pb1": 1.54, "Pb2": 1.46, "Mn1": 1.66, "Mn2": 1.98, "O1": -1.06, "O2": -1.06, "O3": -1.17, "O4": -1.16}, "mean_basin_volumes_Å3": {"Pb": 20.4, "Mn": 7.8, "V": 7.3, "O": 13.1}}, "ground_state": {"method": "r²SCAN+U", "program": "our DFT code", "energy_above_hull_meV_per_atom": 0, "magnetic_order": "ferromagnetic", "kind_of_order_is_decided_in_this_method": false}, "notes_on_the_results": {"notes": ["The remaining notes are on the crystal's structure and ground state.", "The magnetic order is undecided, since the lowest states are too close to rank with confidence."]}, "run_times": {"this_property": ["Our DFT code, r²SCAN+U single point with Bader charges (26 atoms, 196 k-points, spin-polarised): 46 s on 16 vCPUs (AMD EPYC)."]}}